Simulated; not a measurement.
{"formula": "Tl6ICl5", "space_group": "C2/m", "property": "Bader charges", "method": {"name": "r²SCAN+rVV10, with Bader's analysis of the density", "program": "our DFT code", "known_error": "In our tests on over 100 crystals, our DFT code's and VASP's mean charges of an element differed by 0.01 e in the median, and by about 0.3 e at most, in perchlorates, where our DFT code's match a calculation with all the electrons."}, "notes": ["A Bader charge is not an oxidation state: in a salt it's usually smaller, and in an alloy it also counts how the atoms share the space.", "Our own script averages the atoms' charges, and gives any maximum of the density on a bond between two like atoms of a non-metal or metalloid to those atoms.", "The values leave out spin–orbit coupling.", "The remaining notes are on the crystal's structure and ground state.", "Without spin–orbit coupling, the gap in r²SCAN+rVV10 of a halide of Tl or Pb is typically about 10% too narrow.", "With spin–orbit coupling a gap in r²SCAN+rVV10 is usually too narrow, so it needn't be nearer the real one than the gap without."], "values": {"mean_charges_e": {"Tl": 0.7, "I": -0.56, "Cl": -0.73}, "mean_basin_volumes_Å3": {"Tl": 31.9, "I": 47.4, "Cl": 32.0}}, "structure": {"cell": {"a": 7.629, "b": 14.17, "c": 7.943, "beta": 111.82}, "sites": [["Tl", "4i", 0.2812, 0, 0.7545], ["Tl", "8j", 0.2302, 0.3236, 0.7318], ["I", "2a", 0, 0, 0], ["Cl", "2d", 0, 0.5, 0.5], ["Cl", "4g", 0, 0.3184, 0], ["Cl", "4h", 0, 0.1457, 0.5]], "relaxed_in": "r²SCAN+rVV10", "starting_structure": "a calculated one from the Alexandria database"}, "ground_state": {"method": "r²SCAN+rVV10", "program": "our DFT code", "energy_above_hull_meV_per_atom": 42, "magnetic_order": "none"}, "run_times": {"this_property": ["Our DFT code, r²SCAN+rVV10 single point with Bader charges (12 atoms, 108 k-points): 26 s on 16 vCPUs (Intel Xeon)."]}}